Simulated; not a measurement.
{"material": "Cmc2₁ Si₂N₂O(110) on Im-3m Mo(100)", "what": "A dielectric film's permittivity, and the inverse capacitance of its ideal interface, calculated in r²SCAN+rVV10", "check_against_measurements": "The interface capacitance from this method failed its check against measurements, so it is only an ideal, abrupt interface's and shouldn't be taken for a real device's. On six measured capacitors it did worse than guessing, being about 60 m²/F too low for two of amorphous Al₂O₃, for which sapphire stood in, and from 7 too low to 9 too high for the others. The permittivities were far better than guessing, but also missed the bars that were set beforehand: the static one through a few crystals with soft modes, and the electronic one narrowly.", "cell": {"method": "Both lattices are from r²SCAN+rVV10 in VASP, and the electrode is strained to fit the film. This is the pair's smallest fit, whose faces needn't be those that would grow. The learned potential PET-MAD, with D3's dispersion, relaxed 32 placings and chose the endings and how the two lie. r²SCAN+rVV10 in our DFT code then relaxed the stack to 0.01 eV/Å, within any symmetry that it nearly had, and with the electrode's last 3 Å held where that potential left it. The DFT runs have no spin. It wasn't searched for unstable modes, and nothing tests whether the two would react.", "film": {"bulk_lattice_lengths_A": [8.874, 5.489, 4.849], "atoms": 100, "thickness_between_outer_atoms_A": 21.9, "plane_at_the_interface_before_relaxing": "2 Si and 2 N"}, "electrode": {"bulk_lattice_lengths_A": [3.149, 3.149, 3.149], "atoms": 35, "thickness_between_outer_atoms_A": 9.3, "plane_at_the_interface_before_relaxing": "5 Mo", "strain_in_the_plane": "+4.8% and −2.6%"}, "shortest_distance_across": "2.03 Å, from the electrode's Mo to the film's N"}, "definitions": "The permittivity is along the film's normal. For a film of thickness t, 1/C per area is t/(ε ε₀) plus this one interface's inverse capacitance, and a capacitor's other interface adds its own. t counts from where the film would begin if all its atoms had the density of its middle, and each Å by which that plane is moved into the film adds 11.29/ε m²/F. A negative value only means that the film acts thinner than t. The added oxide thickness is the same quantity in Å of SiO₂. The electrode's imperfect screening is included. A small part of that, the Fermi level's rise within its bands, was worked out from its levels outside the program. Here t counts from 0.97 Å above the electrode's highest atom. Our DFT code's own output counts t from the input's dielectric_boundary, midway between the two sides, and lacks that small part, so it prints another value.", "with_relaxed_ions": {"method": "r²SCAN+rVV10, on 4×4 k-points with 0.15 eV of Gaussian smearing. A charged sheet over the film draws in 3×10¹² electrons per cm², and the values come from a straight line through the potential's change in the film. The ions relax in its field, at 0 K, with the film free along its normal and in shear but clamped in its plane. Constant forces cancel those that the first relaxation left.", "program": "Our DFT code (PAW, 500 eV)", "known_error": "The permittivity was a median of 4% from measurements at room temperature, on 39 crystals, but four of the five measured above 30 came out 18 to 110% too high. The inverse capacitance failed its check, and in trials on about 40 stacks a thicker film, a tighter relaxation or an electrode's finer k-mesh moved it by up to 0.8 m²/F, but for one that then fell into another structure.", "errors_from_the_lines_bend_and_any_leak_alone": {"permittivity": 0.02, "inverse_capacitance_m2_per_F": 0.06}, "static_permittivity": 5.94, "inverse_interface_capacitance_m2_per_F": -1.7, "added_oxide_thickness_A": -0.6}, "with_frozen_ions": {"method": "r²SCAN+rVV10, on 4×4 k-points with 0.15 eV of Gaussian smearing. A charged sheet over the film draws in 3×10¹² electrons per cm², and the values come from a straight line through the potential's change in the film. The ions are frozen.", "program": "Our DFT code (PAW, 500 eV)", "known_error": "The permittivity was 5% too high on average, against 36 measured crystals. This inverse capacitance wasn't compared with measurements. A k-mesh twice as fine moved it by up to 0.3 m²/F on ten electrodes. VASP repeated it within 0.5 on five of the six stacks that had a value in both codes.", "errors_from_the_lines_bend_and_any_leak_alone": {"permittivity": 0.005, "inverse_capacitance_m2_per_F": 0.06}, "electronic_permittivity": 3.2, "inverse_interface_capacitance_m2_per_F": -1.9, "added_oxide_thickness_A": -0.7}, "bulk_crystal": {"method": "The dielectric response of the film's bulk crystal in r²SCAN+rVV10, along the film's normal, at 0 K and in a fixed cell", "program": "our DFT code", "known_error": "Against measurements, the electronic value was 5% too high on average (41 crystals). The static one was a median of 5% off (43), but up to 60% too high where a mode is soft, and over three times too high in rutile.", "pressure_at_this_lattice_GPa": -0.4, "static_permittivity": 5.92, "electronic_permittivity": 3.2}, "structure": {"about": "As relaxed above. The first 100 atoms are the film's.", "cell_in_the_plane_A": [[4.849, 5.217], [-4.849, 5.217]], "symbols": "N Si O N Si Si N O Si N N Si O N Si Si N O Si N N Si O N Si Si N O Si N N Si O N Si Si N O Si N N Si O N Si Si N O Si N N Si O N Si Si N O Si N N Si O N Si Si N O Si N N Si O N Si Si N O Si N N Si O N Si Si N O Si N N Si O N Si Si N O Si N Mo Mo Mo Mo Mo Mo Mo Mo Mo Mo Mo Mo Mo Mo Mo Mo Mo Mo Mo Mo Mo Mo Mo Mo Mo Mo Mo Mo Mo Mo Mo Mo Mo Mo Mo", "positions_A": "1.09 5.05 38.75; -2.26 5.40 38.34; -1.67 6.88 38.23; 3.54 4.23 37.61; 0.39 9.68 37.36; 2.79 2.79 37.08; 1.10 2.96 36.80; 0.57 0.32 36.11; 0.35 7.09 35.67; -1.32 7.49 35.61; 1.10 2.08 34.13; -2.07 7.67 34.07; 3.05 3.97 33.55; -1.32 6.57 32.97; 0.35 6.80 32.65; 2.78 5.11 32.43; -3.75 5.34 32.11; 0.62 2.72 31.53; 0.36 9.46 31.01; 3.53 4.62 30.95; 1.10 4.40 29.47; 2.78 4.78 29.41; -1.80 6.30 28.89; 3.53 3.68 28.31; 0.36 9.13 27.99; -2.07 7.45 27.77; 1.10 2.45 27.45; 0.62 5.05 26.88; 0.35 6.57 26.36; -1.32 6.95 26.29; 1.10 1.53 24.80; -2.07 7.12 24.74; 3.06 3.41 24.21; -1.32 6.00 23.66; 0.35 6.22 23.35; 2.78 4.56 23.10; 1.11 4.78 22.80; 0.63 2.17 22.19; 0.35 8.89 21.71; 3.53 4.08 21.62; 1.09 3.91 20.13; 2.78 4.26 20.07; -1.79 5.73 19.57; -1.29 8.36 18.99; 0.40 8.52 18.70; -2.07 6.91 18.48; 1.12 1.93 18.24; 0.54 4.46 17.43; 0.21 6.04 16.85; -1.45 6.49 16.93; -3.76 5.05 38.75; 2.59 5.40 38.34; 3.18 6.88 38.23; -1.31 4.23 37.61; 0.39 4.46 37.36; -2.06 2.79 37.08; 1.10 8.18 36.80; 0.57 5.54 36.11; 0.35 1.87 35.67; -1.33 2.28 35.61; 1.10 7.30 34.13; 2.78 7.67 34.07; -1.80 3.97 33.55; 3.53 6.57 32.97; 0.35 1.58 32.65; -2.07 5.11 32.43; 1.10 5.34 32.11; 0.62 7.94 31.53; 0.35 4.24 31.01; -1.32 4.62 30.95; -3.75 4.41 29.47; -2.07 4.79 29.41; 3.04 6.30 28.89; -1.32 3.68 28.31; 0.35 3.91 28.00; 2.78 7.44 27.77; 1.10 7.67 27.45; -4.23 5.05 26.87; 0.36 1.35 26.35; -1.32 1.73 26.29; 1.11 6.72 24.82; 2.78 7.11 24.75; -1.82 3.41 24.23; 3.53 6.02 23.64; 0.36 1.03 23.32; -2.07 4.55 23.10; -3.75 4.79 22.79; 0.59 7.38 22.24; 0.36 3.69 21.68; -1.31 4.06 21.63; 1.13 8.98 20.18; -2.07 4.21 20.08; 2.99 5.77 19.54; -1.34 3.13 18.95; 0.33 3.37 18.67; 2.80 6.87 18.35; 1.11 7.11 17.97; 0.81 9.72 17.69; 0.50 0.78 17.11; 3.66 6.36 16.98; 1.39 7.31 6.00; 2.35 5.23 7.34; 1.38 7.32 8.98; 2.35 5.23 10.51; 1.40 7.34 12.08; 2.31 5.19 13.62; 1.41 7.47 15.15; -0.55 1.05 6.00; 0.41 9.40 7.34; -0.56 1.06 8.98; 0.41 9.41 10.52; -0.57 1.06 12.04; 0.37 9.41 13.68; -0.70 1.13 15.01; 0.42 4.18 6.00; 1.38 2.10 7.34; 0.41 4.19 8.98; 1.38 2.10 10.51; 0.41 4.17 12.04; 1.39 2.08 13.65; 0.46 4.20 15.08; -1.52 8.36 6.00; -0.56 6.27 7.34; -1.53 8.36 8.98; -0.55 6.27 10.52; -1.52 8.35 12.09; -0.52 6.26 13.65; -1.46 7.96 15.19; -2.49 5.23 6.00; -1.53 3.14 7.34; -2.50 5.23 8.98; -1.53 3.15 10.51; -2.51 5.24 12.10; -1.50 3.22 13.64; -2.47 5.41 15.26"}, "run_times": ["structure search with the learned potential PET-MAD and D3 (135 atoms): 317 s on 16 vCPUs (AMD EPYC).", "r²SCAN+rVV10 relaxation of the stack in our DFT code (135 atoms): 838 s on 16 vCPUs (AMD EPYC).", "r²SCAN+rVV10 gating of the stack with frozen ions in our DFT code (135 atoms): 612 s on 16 vCPUs (AMD EPYC).", "r²SCAN+rVV10 gating of the stack with relaxed ions in our DFT code (135 atoms): 1,675 s on 32 vCPUs (AMD EPYC).", "r²SCAN+rVV10 dielectric response of the bulk crystal in our DFT code (10 atoms): 39 s on 16 vCPUs (AMD EPYC)."]}